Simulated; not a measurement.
{"formula": "WC", "space_group": "P-6m2", "property": "the elastic constants, and the bulk, shear and Young's moduli, in HSE06+D3", "method": {"name": "small strains in HSE06, starting from the crystal as relaxed in HSE06+D3", "program": "dft", "run_in": "HSE06+D3", "as_run": ["The DFT code strained the relaxed crystal in HSE06+D3. Its stresses are corrected for a coarse k-mesh by runs of r²SCAN+rVV10. r²SCAN has next to no gap there, so that correction is rough."], "in_general": "The crystal is relaxed in HSE06, with D3 dispersion if its ground state is in HSE06+D3 or has layers, chains or molecules, and strained slightly along each independent direction, in its magnetic order. Each cell's atoms are relaxed on a coarse k-mesh, and r²SCAN's change of stress on a fine one corrects for that, except in magnetic, correlated or nearly gapless insulators. The moduli are Hill's means at 0 K. The DFT code relaxes the crystal and each strained cell's atoms, and gives the stresses. Our own scripts combine them and fit the constants."}, "caution": "Some of these results are doubtful; see the notes after them.", "structure": {"cell": {"a": 2.874, "c": 2.808}, "sites": [["W", "1a", 0, 0, 0], ["C", "1d", "1/3", "2/3", 0.5]], "relaxed_in": "HSE06+D3", "starting_structure": "a measured one from the Crystallography Open Database"}, "values": {"bulk_modulus_in_HSE06+D3_in_GPa": 449, "shear_modulus_in_HSE06+D3_in_GPa": 339, "Young's_modulus_in_HSE06+D3_in_GPa": 812}, "notes_on_the_results": {"notes": ["The DFT code strained the relaxed crystal in HSE06+D3. Its stresses are corrected for a coarse k-mesh by runs of r²SCAN+rVV10. r²SCAN has next to no gap there, so that correction is rough.", "Elastic constants in GPa (atoms relaxed under strains of about 2%, x along a and y in the plane of a and b): C₁₁ = 825, C₁₂ = 272, C₁₃ = 186, C₃₃ = 1118, C₄₄ = 367.", "A polycrystal, by Hill's mean: bulk modulus 449 GPa, shear modulus 339 GPa, Young's modulus 812 GPa, Poisson's ratio 0.20.", "With 4,096 k-points on the coarse mesh in place of 2,744, the bulk and shear moduli are 449 and 338 GPa, and single strains' stiffnesses move by up to 1%.", "Held at the hybrid's lattice and not its own, and with its atoms relaxed, r²SCAN+rVV10 gives a bulk modulus of 466 GPa and a shear modulus of 325 GPa."], "on_the_method": {"caveats": ["With 4,096 k-points on the coarse mesh in place of 2,744, the bulk and shear moduli are 449 and 338 GPa, and single strains' stiffnesses move by up to 1%."]}}, "run_times": {"this_calculation": ["r²SCAN+rVV10 relaxation in a fixed cell for the elastic constants, 5 runs (2 atoms, 22,736 k-points): from 5 s (1 step) to 37 s (3 steps) on 16 vCPUs (Intel Xeon), summing to 88 s.", "HSE06+D3 relaxation in a fixed cell for the elastic constants, 4 runs (2 atoms, 14×14×14 k-mesh): from 42 s (1 step) to 19 min (4 steps) on 16 vCPUs (Intel Xeon), summing to 27 min.", "r²SCAN+rVV10 single point for the elastic constants, 10 runs (2 atoms): from 3 s (14×14×14 k-mesh) to 12 s (22,736 k-points) on 4 vCPUs, summing to 71 s.", "r²SCAN+rVV10 single point for the elastic constants, 2 runs (2 atoms, 22,736 k-points): 35 to 50 s each on 16 vCPUs (Intel Xeon).", "HSE06+D3 single point for the elastic constants, 4 runs (2 atoms, 16×16×16 k-mesh): 54 s to 5.6 min each on 16 vCPUs, summing to 12 min.", "Together these used 11 vCPU-hours."]}}